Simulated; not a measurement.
{"material": "amorphous Hf₀.₉Ti₀.₁O₂ on Ga₂AsSb", "family": "amorphous insulators on silicon, germanium and other cubic channels", "design": {"channel": "Ga2AsSb", "host": "Hf", "guest": "Ti", "share": 0.1, "nitrogen": 0}, "what": "one periodic stack of amorphous Hf₀.₉Ti₀.₁O₂ and Ga₂AsSb(001), with two interfaces", "formula": "Ga48Hf42Ti5As20O106Sb20", "method": "A stack is periodic, with two abrupt interfaces on Ga₂AsSb(001), and has no native oxide, interlayer, hydrogen or fixed charge. Both of the channel's faces end in Ga. The insulator has just enough extra anions to take the electrons of the faces' cut bonds. The channel is an unstrained, ordered cell of eight atoms, and not a random alloy. The insulator was melted and quenched between the faces by the learned potential PET-MAD, with every mass set to 25 u, under restraints that keep the channel whole, its back bonds free of anions, the anions apart and the film unpolarised. Then r²SCAN relaxed it for up to about eight steps at one k-point, with the channel's inner planes held, and lined up the two sides by the potentials at their atoms. The insulator's edges are medians over 6 cells of the glass alone, which PET-MAD quenched and r²SCAN relaxed. They are from PBE0 with 1/ε∞ of exact exchange, in one snapshot of PET-MAD's zero-point and 300 K vibrations. The channel's edges are HSE06's at r²SCAN's lattice, with the valence edge raised as spin–orbit coupling raises r²SCAN's. The code is our DFT code, but for the channel's lattice and spin–orbit shift and the glass's ε∞, which are VASP's.", "check_against_measurements": {"summary": "This method failed its check, against internal photoemission from one group on 12 channels and photoemission from seven groups on silicon. Between channels, a change in the insulator's conduction edge over the channel's valence edge was 0.68 eV off (root mean square), where 0.5 was allowed and predicting no change gives 0.70. A change of insulator was 0.69 eV off for electrons, against 0.64, and 0.87 for holes, against 0.92. Without silica, both were about twice as far off as predicting no change. Against internal photoemission, the conduction edges of insulators other than silica lay 0.5 eV too low on silicon, on average, and 0.5 eV too high on germanium. Barriers for holes were 0.7 eV too high on average, and Al₂O₃'s and HfO₂'s on silicon 0.9 to 2.3 eV too high. Nine of the alloy channels weren't compared, SiGe among them. The channel's gap, which the barrier for electrons subtracts, is unchecked, as are the density, the permittivity and the bonds.", "properties": {}}, "caveats": ["The potential feels no long-range field, and it sets where the ions near the interface end up, and so the interface's dipole. Melting eight pairs again in r²SCAN moved their mean barriers by up to 0.7 eV, and the standard errors leave that out.", "A stack has a gap if r²SCAN gives it over 0.3 eV at its one k-point. The others are averaged in, and the mean is unsound if they are the majority.", "By our own rule, a cell is partly crystallised if its cations' strongest Bragg peak is over half a perfect crystal's. Glassy ones have 0.15 to 0.4 of it, and some lie between.", "The hybrid's gaps of these glasses can miss those of real films by about 2 eV either way. Silica's is 9.9 eV against a measured 8.9 (Afanas'ev and Stesmans, 2000)."], "this_stack": {"electron_barrier_ev": 2.302, "hole_barrier_ev": 3.115, "r2scan_gap_at_one_k_point_ev": 1.387}, "mean_of_all_stacks": {"electron_barrier_ev": 2.221, "hole_barrier_ev": 3.198, "percent_with_a_gap": 100.0}, "partly_crystallised": false, "strongest_bragg_peak_of_the_cations": 0.272, "mean_atom_of_the_channel_faces": {"bonds_to_insulator_anions": 2.0, "bonds_to_insulator_cations": 0.0, "bonds_along_the_face": 0.0, "share_with_under_four_bonds": 0.0}, "largest_force_left_ev_angstrom": 1.009, "quench_ps": 13.8, "structure_from_learned_potential": {"lattice_angstrom": [[11.814, 0.0, 0.0], [0.0, 11.814, 0.0], [0.0, 0.0, 32.195]], "sites_fractional": [["Ga", 0.977, 0.9593, 0.4606], ["Ga", 0.2226, 0.2644, 0.4518], ["Ga", 0.9706, 0.4846, 0.4643], ["Ga", 0.2739, 0.7972, 0.4667], ["Ga", 0.4937, 0.9718, 0.4517], ["Ga", 0.7647, 0.2646, 0.4497], ["Ga", 0.4653, 0.4441, 0.4598], ["Ga", 0.742, 0.7912, 0.4605], ["As", 0.1066, 0.3874, 0.4108], ["Sb", 0.3614, 0.1196, 0.4144], ["As", 0.124, 0.8669, 0.4144], ["Sb", 0.3705, 0.6231, 0.4225], ["As", 0.6149, 0.3666, 0.4116], ["Sb", 0.8777, 0.1104, 0.4111], ["As", 0.6249, 0.8765, 0.4049], ["Sb", 0.8643, 0.6354, 0.4191], ["Ga", 0.0061, 0.246, 0.3666], ["Ga", 0.2327, 0.9949, 0.3672], ["Ga", 0.0081, 0.7432, 0.3689], ["Ga", 0.2409, 0.5063, 0.3692], ["Ga", 0.502, 0.2406, 0.3671], ["Ga", 0.739, 0.0026, 0.3636], ["Ga", 0.503, 0.7391, 0.3683], ["Ga", 0.7377, 0.5017, 0.3693], ["As", 0.125, 0.125, 0.3211], ["Sb", 0.375, 0.375, 0.3211], ["As", 0.125, 0.625, 0.3211], ["Sb", 0.375, 0.875, 0.3211], ["As", 0.625, 0.125, 0.3211], ["Sb", 0.875, 0.375, 0.3211], ["As", 0.625, 0.625, 0.3211], ["Sb", 0.875, 0.875, 0.3211], ["Ga", 0.0087, 0.0, 0.2752], ["Ga", 0.2413, 0.25, 0.2752], ["Ga", 0.0087, 0.5, 0.2752], ["Ga", 0.2413, 0.75, 0.2752], ["Ga", 0.5087, 0.0, 0.2752], ["Ga", 0.7413, 0.25, 0.2752], ["Ga", 0.5087, 0.5, 0.2752], ["Ga", 0.7413, 0.75, 0.2752], ["As", 0.125, 0.375, 0.2293], ["Sb", 0.375, 0.125, 0.2293], ["As", 0.125, 0.875, 0.2293], ["Sb", 0.375, 0.625, 0.2293], ["As", 0.625, 0.375, 0.2293], ["Sb", 0.875, 0.125, 0.2293], ["As", 0.625, 0.875, 0.2293], ["Sb", 0.875, 0.625, 0.2293], ["Ga", 0.0087, 0.25, 0.1835], ["Ga", 0.2413, 0.0, 0.1835], ["Ga", 0.0087, 0.75, 0.1835], ["Ga", 0.2413, 0.5, 0.1835], ["Ga", 0.5087, 0.25, 0.1835], ["Ga", 0.7413, 0.0, 0.1835], ["Ga", 0.5087, 0.75, 0.1835], ["Ga", 0.7413, 0.5, 0.1835], ["As", 0.125, 0.125, 0.1376], ["Sb", 0.375, 0.375, 0.1376], ["As", 0.125, 0.625, 0.1376], ["Sb", 0.375, 0.875, 0.1376], ["As", 0.625, 0.125, 0.1376], ["Sb", 0.875, 0.375, 0.1376], ["As", 0.625, 0.625, 0.1376], ["Sb", 0.875, 0.875, 0.1376], ["Ga", 0.0107, 0.9986, 0.0899], ["Ga", 0.2357, 0.2558, 0.0906], ["Ga", 0.0008, 0.5115, 0.0902], ["Ga", 0.2452, 0.7457, 0.0892], ["Ga", 0.5019, 0.0103, 0.0906], ["Ga", 0.7434, 0.2469, 0.0942], ["Ga", 0.5093, 0.5053, 0.0903], ["Ga", 0.738, 0.7553, 0.0873], ["As", 0.1247, 0.3931, 0.0459], ["Sb", 0.3695, 0.1391, 0.0428], ["As", 0.129, 0.8725, 0.0426], ["Sb", 0.3837, 0.6302, 0.039], ["As", 0.6307, 0.3725, 0.05], ["Sb", 0.8756, 0.1299, 0.0469], ["As", 0.6245, 0.8995, 0.044], ["Sb", 0.8682, 0.6249, 0.0364], ["Ga", 0.9979, 0.2742, 0.0049], ["Ga", 0.2667, 0.9851, 0.9985], ["Ga", 0.0291, 0.7356, 0.9943], ["Ga", 0.2328, 0.5136, 0.9941], ["Ga", 0.5171, 0.2628, 0.0004], ["Ga", 0.7117, 0.0581, 0.9974], ["Ga", 0.492, 0.8002, 0.9986], ["Ga", 0.7651, 0.4454, 0.9975], ["O", 0.2306, 0.2179, 0.8849], ["Hf", 0.0569, 0.1956, 0.7142], ["O", 0.2685, 0.5622, 0.8611], ["O", 0.4201, 0.7142, 0.5586], ["O", 0.0305, 0.337, 0.752], ["O", 0.3478, 0.3429, 0.4764], ["Hf", 0.256, 0.3957, 0.8807], ["Hf", 0.6939, 0.5536, 0.8331], ["O", 0.3603, 0.3996, 0.7288], ["O", 0.4587, 0.1812, 0.7135], ["O", 0.16, 0.2898, 0.6678], ["O", 0.1782, 0.3227, 0.5878], ["O", 0.8666, 0.463, 0.8083], ["O", 0.8197, 0.9083, 0.7779], ["O", 0.6824, 0.7115, 0.8613], ["Hf", 0.8575, 0.3781, 0.7575], ["Hf", 0.5302, 0.3399, 0.7318], ["O", 0.2816, 0.1327, 0.55], ["Hf", 0.2023, 0.6571, 0.8102], ["O", 0.3465, 0.7871, 0.8151], ["O", 0.5635, 0.7934, 0.6371], ["O", 0.6041, 0.8747, 0.805], ["O", 0.1544, 0.059, 0.6957], ["O", 0.5225, 0.523, 0.5977], ["Hf", 0.1181, 0.8175, 0.5661], ["Hf", 0.5352, 0.721, 0.9009], ["O", 0.5673, 0.7355, 0.725], ["Ti", 0.2744, 0.3173, 0.6328], ["Hf", 0.5523, 0.4007, 0.9095], ["O", 0.3384, 0.966, 0.679], ["O", 0.5229, 0.1068, 0.8392], ["O", 0.5507, 0.1971, 0.5485], ["O", 0.428, 0.3185, 0.8762], ["O", 0.9692, 0.2228, 0.5602], ["Hf", 0.5591, 0.6222, 0.6445], ["O", 0.6566, 0.3913, 0.8515], ["O", 0.0798, 0.7411, 0.7819], ["Hf", 0.3244, 0.9017, 0.9101], ["O", 0.3178, 0.4685, 0.6419], ["O", 0.9465, 0.1035, 0.7497], ["O", 0.1649, 0.6528, 0.5878], ["Hf", 0.0088, 0.5635, 0.5838], ["Hf", 0.3618, 0.1848, 0.8408], ["O", 0.72, 0.366, 0.5639], ["O", 0.9509, 0.2133, 0.903], ["O", 0.0675, 0.0486, 0.4912], ["O", 0.3278, 0.0198, 0.8636], ["O", 0.7176, 0.6207, 0.6686], ["Hf", 0.3328, 0.5987, 0.5887], ["O", 0.2049, 0.9127, 0.6072], ["O", 0.9356, 0.6314, 0.6352], ["O", 0.3481, 0.0764, 0.7884], ["Hf", 0.4437, 0.9471, 0.8191], ["O", 0.8556, 0.8792, 0.4909], ["O", 0.2163, 0.2219, 0.7433], ["Hf", 0.1122, 0.1354, 0.9174], ["Ti", 0.202, 0.0386, 0.6409], ["O", 0.9197, 0.4147, 0.5915], ["O", 0.0061, 0.9515, 0.5604], ["Hf", 0.2867, 0.3214, 0.5365], ["Ti", 0.6636, 0.1015, 0.529], ["O", 0.7396, 0.0623, 0.6551], ["Hf", 0.0212, 0.556, 0.6872], ["O", 0.0946, 0.1204, 0.6132], ["O", 0.749, 0.027, 0.5673], ["Hf", 0.4421, 0.7092, 0.7722], ["Hf", 0.2113, 0.6492, 0.9125], ["O", 0.4742, 0.3653, 0.9608], ["O", 0.3026, 0.4855, 0.5464], ["O", 0.1458, 0.6399, 0.9723], ["O", 0.9803, 0.4924, 0.5228], ["O", 0.8851, 0.5045, 0.7165], ["O", 0.9448, 0.2557, 0.6733], ["O", 0.1875, 0.7991, 0.5132], ["O", 0.2735, 0.3314, 0.8173], ["O", 0.0861, 0.403, 0.8794], ["Hf", 0.8498, 0.8727, 0.5582], ["O", 0.8253, 0.9001, 0.8912], ["Hf", 0.9973, 0.5102, 0.8488], ["O", 0.9747, 0.7203, 0.706], ["O", 0.0975, 0.2046, 0.9705], ["O", 0.8574, 0.4936, 0.8849], ["O", 0.5061, 0.966, 0.5724], ["O", 0.7724, 0.7837, 0.72], ["Hf", 0.2076, 0.3888, 0.7635], ["O", 0.5806, 0.9464, 0.6875], ["O", 0.1792, 0.8215, 0.8952], ["O", 0.3814, 0.8938, 0.972], ["Hf", 0.8393, 0.7434, 0.6642], ["O", 0.4043, 0.3033, 0.5865], ["O", 0.5456, 0.5547, 0.8856], ["O", 0.9603, 0.7322, 0.5628], ["O", 0.787, 0.6509, 0.7832], ["O", 0.5973, 0.0009, 0.4944], ["O", 0.9788, 0.78, 0.9435], ["O", 0.6888, 0.4372, 0.7498], ["O", 0.3636, 0.7212, 0.9159], ["O", 0.5366, 0.2834, 0.7887], ["Hf", 0.9161, 0.7603, 0.7673], ["O", 0.5229, 0.5289, 0.6987], ["O", 0.3477, 0.7218, 0.7195], ["O", 0.5449, 0.1008, 0.6318], ["Hf", 0.0223, 0.2981, 0.6214], ["Hf", 0.6838, 0.602, 0.7335], ["Hf", 0.8668, 0.3431, 0.5372], ["Hf", 0.5292, 0.8215, 0.533], ["O", 0.3154, 0.1525, 0.6347], ["O", 0.5807, 0.7442, 0.9564], ["Hf", 0.6475, 0.894, 0.7427], ["O", 0.0717, 0.4732, 0.6358], ["O", 0.2589, 0.4828, 0.9365], ["O", 0.8021, 0.0482, 0.9522], ["O", 0.6804, 0.8254, 0.5649], ["O", 0.5743, 0.6004, 0.7906], ["Hf", 0.0999, 0.1162, 0.5446], ["O", 0.1711, 0.5226, 0.7146], ["Hf", 0.3359, 0.5531, 0.6988], ["O", 0.8635, 0.3701, 0.473], ["O", 0.8912, 0.3609, 0.9737], ["O", 0.1515, 0.2592, 0.5045], ["O", 0.3229, 0.583, 0.7749], ["Hf", 0.3254, 0.0923, 0.7268], ["Ti", 0.8162, 0.0788, 0.7754], ["O", 0.6902, 0.064, 0.7421], ["Hf", 0.6507, 0.224, 0.8299], ["O", 0.1136, 0.5099, 0.8], ["O", 0.015, 0.0063, 0.8906], ["O", 0.6448, 0.2746, 0.6923], ["O", 0.9096, 0.7826, 0.8331], ["O", 0.8175, 0.864, 0.6236], ["O", 0.0717, 0.6565, 0.8685], ["Hf", 0.8371, 0.346, 0.9134], ["O", 0.3903, 0.6695, 0.6487], ["O", 0.7003, 0.4175, 0.9436], ["Hf", 0.4291, 0.1182, 0.5859], ["O", 0.6223, 0.7451, 0.4907], ["Hf", 0.6464, 0.9486, 0.6181], ["O", 0.7672, 0.0538, 0.834], ["Hf", 0.8425, 0.0752, 0.8966], ["Hf", 0.4397, 0.8371, 0.685], ["Ti", 0.6272, 0.1237, 0.6827], ["O", 0.7569, 0.2032, 0.5039], ["Hf", 0.9971, 0.8326, 0.8882], ["O", 0.6046, 0.1529, 0.9785], ["Hf", 0.5581, 0.3809, 0.5632], ["O", 0.534, 0.4405, 0.5098], ["O", 0.4839, 0.875, 0.8785], ["O", 0.4081, 0.8709, 0.4836], ["Hf", 0.7565, 0.8591, 0.8385], ["O", 0.7826, 0.2359, 0.7874], ["O", 0.2211, 0.0163, 0.9431], ["O", 0.4555, 0.8998, 0.7524], ["O", 0.7335, 0.2206, 0.8891]]}, "structure_after_r2scan": {"lattice_angstrom": [[11.814, 0.0, 0.0], [0.0, 11.814, 0.0], [0.0, 0.0, 32.195]], "sites_fractional": [["Ga", 0.9946, 0.9642, 0.4615], ["Ga", 0.2311, 0.2666, 0.4475], ["Ga", 0.9875, 0.4889, 0.464], ["Ga", 0.2893, 0.8017, 0.4684], ["Ga", 0.5039, 0.9784, 0.4514], ["Ga", 0.7789, 0.2666, 0.4509], ["Ga", 0.4776, 0.4442, 0.458], ["Ga", 0.7617, 0.7988, 0.4589], ["As", 0.1108, 0.3902, 0.4092], ["Sb", 0.3664, 0.1177, 0.4134], ["As", 0.1342, 0.8666, 0.4156], ["Sb", 0.3796, 0.6265, 0.4234], ["As", 0.6267, 0.3667, 0.4125], ["Sb", 0.8849, 0.1097, 0.4122], ["As", 0.6322, 0.878, 0.4054], ["Sb", 0.8739, 0.6367, 0.4194], ["Ga", 0.0074, 0.247, 0.3661], ["Ga", 0.2351, 0.9958, 0.3666], ["Ga", 0.0126, 0.7466, 0.3686], ["Ga", 0.2464, 0.5103, 0.3689], ["Ga", 0.5056, 0.2429, 0.3672], ["Ga", 0.7434, 0.006, 0.3636], ["Ga", 0.5071, 0.7423, 0.3681], ["Ga", 0.7433, 0.5055, 0.3692], ["As", 0.125, 0.125, 0.3211], ["Sb", 0.375, 0.375, 0.3211], ["As", 0.125, 0.625, 0.3211], ["Sb", 0.375, 0.875, 0.3211], ["As", 0.625, 0.125, 0.3211], ["Sb", 0.875, 0.375, 0.3211], ["As", 0.625, 0.625, 0.3211], ["Sb", 0.875, 0.875, 0.3211], ["Ga", 0.0087, 0.0, 0.2752], ["Ga", 0.2413, 0.25, 0.2752], ["Ga", 0.0087, 0.5, 0.2752], ["Ga", 0.2413, 0.75, 0.2752], ["Ga", 0.5087, 0.0, 0.2752], ["Ga", 0.7413, 0.25, 0.2752], ["Ga", 0.5087, 0.5, 0.2752], ["Ga", 0.7413, 0.75, 0.2752], ["As", 0.125, 0.375, 0.2293], ["Sb", 0.375, 0.125, 0.2293], ["As", 0.125, 0.875, 0.2293], ["Sb", 0.375, 0.625, 0.2293], ["As", 0.625, 0.375, 0.2293], ["Sb", 0.875, 0.125, 0.2293], ["As", 0.625, 0.875, 0.2293], ["Sb", 0.875, 0.625, 0.2293], ["Ga", 0.0087, 0.25, 0.1835], ["Ga", 0.2413, 0.0, 0.1835], ["Ga", 0.0087, 0.75, 0.1835], ["Ga", 0.2413, 0.5, 0.1835], ["Ga", 0.5087, 0.25, 0.1835], ["Ga", 0.7413, 0.0, 0.1835], ["Ga", 0.5087, 0.75, 0.1835], ["Ga", 0.7413, 0.5, 0.1835], ["As", 0.125, 0.125, 0.1376], ["Sb", 0.375, 0.375, 0.1376], ["As", 0.125, 0.625, 0.1376], ["Sb", 0.375, 0.875, 0.1376], ["As", 0.625, 0.125, 0.1376], ["Sb", 0.875, 0.375, 0.1376], ["As", 0.625, 0.625, 0.1376], ["Sb", 0.875, 0.875, 0.1376], ["Ga", 0.0139, 0.9955, 0.0902], ["Ga", 0.2389, 0.2503, 0.0919], ["Ga", 0.0017, 0.51, 0.0904], ["Ga", 0.2484, 0.741, 0.0892], ["Ga", 0.5041, 0.006, 0.0911], ["Ga", 0.7505, 0.2403, 0.0939], ["Ga", 0.5129, 0.5022, 0.0909], ["Ga", 0.7392, 0.7515, 0.088], ["As", 0.1253, 0.3829, 0.0487], ["Sb", 0.3682, 0.1296, 0.0437], ["As", 0.1323, 0.869, 0.0429], ["Sb", 0.3866, 0.6229, 0.0394], ["As", 0.6358, 0.3681, 0.052], ["Sb", 0.8801, 0.1205, 0.0451], ["As", 0.6251, 0.8906, 0.0449], ["Sb", 0.8691, 0.623, 0.0365], ["Ga", 0.0055, 0.2656, 0.0051], ["Ga", 0.2699, 0.9761, 0.9976], ["Ga", 0.0331, 0.7313, 0.9961], ["Ga", 0.235, 0.4975, 0.9988], ["Ga", 0.5248, 0.2463, 0.0061], ["Ga", 0.7168, 0.0371, 0.998], ["Ga", 0.4935, 0.7913, 0.9986], ["Ga", 0.7706, 0.4418, 0.9998], ["O", 0.2238, 0.206, 0.8819], ["Hf", 0.0644, 0.2189, 0.7131], ["O", 0.2695, 0.5553, 0.8678], ["O", 0.4362, 0.7142, 0.5577], ["O", 0.003, 0.3831, 0.7292], ["O", 0.3551, 0.3483, 0.4677], ["Hf", 0.255, 0.3866, 0.8827], ["Hf", 0.6992, 0.5223, 0.8217], ["O", 0.3989, 0.4298, 0.7328], ["O", 0.4575, 0.1999, 0.7115], ["O", 0.1791, 0.2852, 0.6639], ["O", 0.2031, 0.3124, 0.5832], ["O", 0.8605, 0.4676, 0.7982], ["O", 0.8514, 0.9044, 0.793], ["O", 0.6663, 0.6613, 0.8618], ["Hf", 0.8315, 0.3717, 0.7473], ["Hf", 0.538, 0.326, 0.7408], ["O", 0.321, 0.1357, 0.5468], ["Hf", 0.2109, 0.673, 0.8242], ["O", 0.36, 0.7671, 0.8251], ["O", 0.5557, 0.8407, 0.6482], ["O", 0.6271, 0.8763, 0.8088], ["O", 0.1565, 0.0779, 0.6976], ["O", 0.5426, 0.5345, 0.5942], ["Hf", 0.1403, 0.8122, 0.5698], ["Hf", 0.5225, 0.6885, 0.9051], ["O", 0.5932, 0.7599, 0.7299], ["Ti", 0.293, 0.3112, 0.6285], ["Hf", 0.5562, 0.3742, 0.9163], ["O", 0.3418, 0.9831, 0.6899], ["O", 0.5289, 0.0922, 0.8422], ["O", 0.5958, 0.2021, 0.5594], ["O", 0.4293, 0.2952, 0.8816], ["O", 0.9941, 0.2247, 0.5573], ["Hf", 0.5758, 0.6698, 0.6314], ["O", 0.6363, 0.392, 0.8479], ["O", 0.0899, 0.7776, 0.8004], ["Hf", 0.3285, 0.887, 0.9095], ["O", 0.3356, 0.4638, 0.6365], ["O", 0.9629, 0.1555, 0.7586], ["O", 0.1832, 0.6475, 0.5896], ["Hf", 0.0266, 0.5594, 0.587], ["Hf", 0.3669, 0.1797, 0.8415], ["O", 0.7394, 0.4021, 0.5527], ["O", 0.9411, 0.1894, 0.9066], ["O", 0.0873, 0.0489, 0.4936], ["O", 0.3358, 0.0081, 0.8638], ["O", 0.7242, 0.674, 0.6659], ["Hf", 0.3488, 0.5926, 0.5858], ["O", 0.2177, 0.9056, 0.6149], ["O", 0.9629, 0.6282, 0.6408], ["O", 0.3495, 0.0849, 0.787], ["Hf", 0.4588, 0.9377, 0.8248], ["O", 0.8773, 0.8793, 0.4914], ["O", 0.2162, 0.2629, 0.7438], ["Hf", 0.113, 0.1214, 0.9166], ["Ti", 0.2157, 0.0389, 0.6437], ["O", 0.9342, 0.4113, 0.5917], ["O", 0.0244, 0.9395, 0.5624], ["Hf", 0.3271, 0.3275, 0.5307], ["Ti", 0.6857, 0.1034, 0.5293], ["O", 0.7502, 0.0312, 0.6637], ["Hf", 0.0294, 0.5272, 0.6926], ["O", 0.121, 0.1146, 0.609], ["O", 0.7646, 0.0044, 0.5638], ["Hf", 0.4433, 0.7026, 0.7755], ["Hf", 0.2046, 0.6347, 0.9203], ["O", 0.4747, 0.3421, 0.9663], ["O", 0.3032, 0.4859, 0.5428], ["O", 0.1478, 0.627, 0.981], ["O", 0.9997, 0.4914, 0.523], ["O", 0.8314, 0.5125, 0.7103], ["O", 0.9597, 0.2346, 0.6652], ["O", 0.2124, 0.8061, 0.5173], ["O", 0.2883, 0.3421, 0.8197], ["O", 0.0879, 0.3964, 0.8727], ["Hf", 0.8806, 0.8649, 0.5578], ["O", 0.838, 0.8674, 0.8826], ["Hf", 0.991, 0.5062, 0.8446], ["O", 0.993, 0.6845, 0.7175], ["O", 0.1027, 0.1982, 0.9686], ["O", 0.8562, 0.4588, 0.879], ["O", 0.5338, 0.9757, 0.5689], ["O", 0.8398, 0.8382, 0.7186], ["Hf", 0.241, 0.4308, 0.7689], ["O", 0.578, 0.9791, 0.7155], ["O", 0.1928, 0.7984, 0.8842], ["O", 0.3876, 0.8903, 0.9724], ["Hf", 0.8712, 0.7504, 0.6668], ["O", 0.4295, 0.3042, 0.5875], ["O", 0.5018, 0.5244, 0.9044], ["O", 0.9811, 0.7225, 0.5646], ["O", 0.7714, 0.6908, 0.7758], ["O", 0.6094, 0.0337, 0.4896], ["O", 0.0136, 0.7667, 0.9402], ["O", 0.6717, 0.4433, 0.7581], ["O", 0.3553, 0.7118, 0.9245], ["O", 0.5201, 0.2633, 0.795], ["Hf", 0.9399, 0.7614, 0.7713], ["O", 0.5483, 0.5597, 0.687], ["O", 0.3747, 0.7112, 0.7174], ["O", 0.5648, 0.0903, 0.6376], ["Hf", 0.0428, 0.2916, 0.6173], ["Hf", 0.6791, 0.6019, 0.7261], ["Hf", 0.8892, 0.3487, 0.5348], ["Hf", 0.5421, 0.8242, 0.5343], ["O", 0.3345, 0.1461, 0.633], ["O", 0.5812, 0.7281, 0.9576], ["Hf", 0.6991, 0.89, 0.7497], ["O", 0.0853, 0.4622, 0.6375], ["O", 0.2439, 0.4673, 0.9407], ["O", 0.7909, 0.008, 0.9496], ["O", 0.6666, 0.7943, 0.5797], ["O", 0.5718, 0.5992, 0.7872], ["Hf", 0.1352, 0.1307, 0.5418], ["O", 0.1966, 0.5241, 0.711], ["Hf", 0.3631, 0.556, 0.6897], ["O", 0.8818, 0.3729, 0.4712], ["O", 0.8972, 0.3553, 0.9767], ["O", 0.1814, 0.2631, 0.5032], ["O", 0.3162, 0.5874, 0.7834], ["Hf", 0.3186, 0.1222, 0.7293], ["Ti", 0.8407, 0.0969, 0.7856], ["O", 0.7393, 0.0608, 0.748], ["Hf", 0.651, 0.2158, 0.8366], ["O", 0.114, 0.5241, 0.7984], ["O", 0.0194, 0.9849, 0.891], ["O", 0.68, 0.2601, 0.7094], ["O", 0.907, 0.7017, 0.8347], ["O", 0.8429, 0.8578, 0.6216], ["O", 0.0727, 0.6342, 0.8752], ["Hf", 0.8372, 0.3313, 0.9171], ["O", 0.4055, 0.6693, 0.6407], ["O", 0.7074, 0.4191, 0.9471], ["Hf", 0.4555, 0.1232, 0.5872], ["O", 0.6531, 0.7637, 0.4961], ["Hf", 0.6664, 0.9464, 0.6162], ["O", 0.7787, 0.0834, 0.8408], ["Hf", 0.8522, 0.0406, 0.897], ["Hf", 0.4543, 0.8644, 0.7005], ["Ti", 0.6448, 0.1094, 0.6894], ["O", 0.7814, 0.2074, 0.5069], ["Hf", 0.0094, 0.8055, 0.8828], ["O", 0.6184, 0.1443, 0.9829], ["Hf", 0.5826, 0.3874, 0.5656], ["O", 0.5071, 0.4065, 0.514], ["O", 0.488, 0.8538, 0.8816], ["O", 0.4256, 0.8754, 0.4853], ["Hf", 0.7564, 0.7905, 0.838], ["O", 0.7735, 0.2462, 0.7912], ["O", 0.2191, 0.9994, 0.942], ["O", 0.4349, 0.8782, 0.7652], ["O", 0.7039, 0.2374, 0.8969]]}, "definitions": "The barrier for holes is the channel's valence edge less the insulator's, and that for electrons is the insulator's conduction edge less the channel's. By our own rule, the glass's valence edge passes over one filled level for every 20 anions, which in oxides usually puts it 0.2 to 0.7 eV under the highest, and with nitrogen can put it further. Its conduction edge passes over up to as many empty levels that are spread over fewer than ten atoms.", "run_times": ["r²SCAN and HSE06 on the channel's crystal in our DFT code (8 atoms): 91 s on 16 vCPUs (AMD EPYC).", "melt, quench and vibrations of the glass with PET-MAD, 6 runs (99 atoms): 1,401 to 1,451 s each on 4 vCPUs (AMD EPYC).", "r²SCAN relaxation of the glass in our DFT code, 6 runs (99 atoms): 182 to 562 s each on 16 vCPUs (AMD EPYC).", "levels of the glass in our DFT code, once with HSE06 and twice with dielectric-dependent PBE0, 6 runs (99 atoms): 435 to 839 s each on 16 vCPUs (AMD EPYC, Intel Xeon).", "melt and quench of the insulator on the channel with PET-MAD, 10 runs (241 atoms): 654 to 1,699 s each on 16 vCPUs (AMD EPYC, Intel Xeon).", "r²SCAN relaxation of the stack in our DFT code, 10 runs (241 atoms): 310 to 653 s each on 16 vCPUs (AMD EPYC, Intel Xeon)."]}